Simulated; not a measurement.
{"formula": "Zr3Fe2Si3", "space_group": "Cmcm", "property": "magnetic ground state among collinear orders", "method": {"name": "r²SCAN", "program": "dft", "known_error": "On metals of V to Ni other than oxides and halides in our tests, it told rightly whether a magnet has a net moment or is an antiferromagnet in 82 of 96, made strong magnets' net moments 14% too large on average, and gave moments to 13 of 22 that have no magnetic order."}, "notes": ["The moments are spins alone, and a site's is that within a sphere whose radius is about 0.4 of its atom's shortest bond.", "A label such as Zr1 counts that element's sites, in the structure's order.", "r²SCAN puts the magnetic metals Cr, Fe and Co too low in energy beside many of their compounds, so one that has been made can seem unstable, most of all where that element is among its competing phases.", "r²SCAN can give a metal moments that are too large, or that the real one lacks, and can choose the wrong order."], "caution": "Some of these results are doubtful; see the notes after them.", "structure": {"cell": {"a": 3.831, "b": 10.148, "c": 13.157}, "sites": [["Zr", "4c", 0, 0.1327, 0.25], ["Zr", "8f", 0, 0.4226, 0.1157], ["Fe", "8f", 0, 0.2766, 0.5836], ["Si", "4c", 0, 0.8335, 0.25], ["Si", "8f", 0, 0.1098, 0.042]], "relaxed_in": "r²SCAN", "starting_structure": "a calculated one from the Materials Project"}, "values": {"magnetic_order": "antiferromagnetic", "kind_of_order_is_decided_in_this_method": false, "net_moment_μB_per_formula_unit": 0.0, "site_moments_μB": {"Zr1": [0.06, -0.06], "Fe": [2.06, -2.06]}, "list_of_orders": [{"order": "parallel spins", "energy_meV_per_magnetic_atom": 0}, {"order": "spins opposed in none of the Fe–Fe pairs at 2.89 Å, none at 4.43 Å and half at 5.19 Å", "energy_meV_per_magnetic_atom": 21}, {"order": "spins opposed in none of the Fe–Fe pairs at 2.89 Å, all at 4.43 Å and none at 5.19 Å", "energy_meV_per_magnetic_atom": 30}, {"order": "the ground state's order (spins opposed in half of the Fe–Fe pairs at 2.89 Å, none at 4.43 Å and none at 5.19 Å)", "energy_meV_per_magnetic_atom": 35}, {"order": "spins opposed in all of the Fe–Fe pairs at 2.89 Å, none at 4.43 Å and none at 5.19 Å", "energy_meV_per_magnetic_atom": 77}]}, "ground_state": {"method": "r²SCAN", "program": "dft", "energy_above_hull_meV_per_atom": 27}, "notes_on_the_results": {"notes": ["By their coarse meshes of k-points, the list's energies can be several meV off.", "The magnetic order is undecided, since the lowest states are too close to rank with confidence. One of them has a net moment of 4.1 μB per formula unit, and the values are for another. Spins are opposed in half of the Fe–Fe pairs at 2.97 Å and in all at 3.83 Å. The spins form (110) layers 1.6 to 2.0 Å apart, two up and two down.", "This is the lowest state found from 19 collinear starts. The list's distances and energies, per Fe, are from rougher runs with fewer k-points, on the structure relaxed from parallel spins. With the two compared states relaxed and with the full k-points, this state lies 2.2 meV per Fe below parallel spins. The list leaves out further states, from +45 up.", "In its magnetic order, a distortion shifts atoms by up to 0.02 Å, which is averaged out in the structure that is given."]}}